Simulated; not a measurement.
{"formula": "Cu5O2(SeO3)2Cl2", "space_group": "P2_1/c", "property": "refractive index and optical absorption", "method": {"name": "r²SCAN by independent particles, moved to HSE06's gap, without excitons, local fields, phonons or spin–orbit coupling", "program": "dft", "known_error": "We have no test on magnets, and in our tests on 54 other crystals with direct gaps over 1.2 eV, it missed the refractive index measured below the gap by 3% on average."}, "notes": ["The onsets share the error of HSE06's gap. In our tests on nine magnetic oxides of copper, HSE06's gap was always wider than the measured one, by 1.4 eV on average.", "Coordinates of k are in the reciprocal axes of the conventional cell.", "The remaining notes are on the crystal's structure and ground state.", "r²SCAN can choose the wrong magnetic order, or give one to a crystal that really has none."], "caution": "Some of these results are doubtful; see the notes after them.", "values": {"refractive_index_at_long_wavelengths": 2.04, "electronic_permittivity": 4.16, "refractive_index_at_589_nm": 2.13, "refractive_index_at_589_nm_by_polarisation": {"along b": 2.09, "at 26° from a": 2.1, "at 17° from c": 2.2}, "birefringence_at_long_wavelengths": 0.081, "birefringence_at_589_nm": 0.113, "abbe_number": 13, "onset_of_direct_absorption_at_1_per_μm_eV": 3.31, "onset_above_band_gap_eV": 0.02, "onset_of_direct_absorption_at_10_per_μm_eV": 3.35, "direct_absorption_at_589_nm_per_μm": 0, "efficiency_of_an_ideal_solar_cell_0.5_μm_thick_by_direct_absorption_percent": 2.2}, "structure": {"cell": {"a": 5.46, "b": 8.142, "c": 11.06, "beta": 99.37}, "sites": [["Cu", "2a", 0, 0, 0], ["Cu", "4e", 0.4781, 0.0766, 0.8802], ["Cu", "4e", 0.4805, 0.2165, 0.6164], ["Se", "4e", 0.1388, 0.0891, 0.2866], ["Cl", "4e", 0.2799, 0.6556, 0.0241], ["O", "4e", 0.0748, 0.5636, 0.3404], ["O", "4e", 0.2877, 0.2345, 0.7514], ["O", "4e", 0.3271, 0.0992, 0.0264], ["O", "4e", 0.3543, 0.5591, 0.7619]], "relaxed_in": "r²SCAN", "starting_structure": "a measured one from the Crystallography Open Database"}, "ground_state": {"method": "r²SCAN", "program": "dft", "energy_above_hull_meV_per_atom": 0, "magnetic_order": "antiferromagnetic"}, "notes_on_the_results": {"notes": ["Every transition is moved up by 2.15 eV, which makes the least direct gap 3.31 eV, as in HSE06. That is also its band gap, to within 0.02 eV.", "The transition across r²SCAN's least direct gap, at a point near k = (0.17, 0, 0.33), is weak: its Kane energy 2|p|²/m is 0.02 eV, as a mean over polarisations. No transition at that point up to 3.0 eV higher has a mean Kane energy of 1 eV. But absorption is strong just above that gap, so the transition across the least direct gap doesn't describe the edge.", "The polarisations' onsets lie close together: their spread, from where one reaches 1 per μm to where all do, is 0.01 eV.", "Up to 10 eV, the mean ε₂, smoothed by 0.1 eV, has peaks of 3.2 at 3.7 eV, 2.5 at 5.2 eV and 3.2 at 8.2 eV.", "The shift exceeds the gap that it corrects, so the strength of the absorption near the edge is uncertain. Where that absorption is strong, the index is uncertain too, even at long wavelengths. In a magnet one shift for all transitions is crude, and those within an ion's own shell, which colour many such crystals, are missing. Local fields, which are strong in a molecule or a molecular ion, would lower the index most along its bonds, and can halve the birefringence.", "The remaining notes are on the crystal's structure and ground state.", "Without a U, the gap in r²SCAN of a compound with moments on an open d shell can be several times too narrow."]}, "run_times": {"this_property": ["HSE06 single point with band energies (34 atoms, 16 k-points, bands at 7 k-points, spin-polarised): 65 s on 32 vCPUs (AMD EPYC).", "r²SCAN single point with independent-particle optics (34 atoms, 90 k-points, 45-point k-mesh for the optics, 292 bands, k·p interpolation between the k-points, spin-polarised): 2.3 min on 16 vCPUs (AMD EPYC).", "r²SCAN single point with independent-particle optics (34 atoms, 90 k-points, 1 k-point for the optics, 44 empty bands, spin-polarised): 2.8 min on 16 vCPUs (AMD EPYC).", "Together these used 1.9 vCPU-hours."]}}